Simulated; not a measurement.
{"formula": "Ac2ONF", "space_group": "P3m1", "property": "refractive index and optical absorption", "method": {"name": "r²SCAN by independent particles, moved to HSE06's gap, without excitons, local fields, phonons or spin–orbit coupling", "program": "dft", "known_error": "In our tests on 54 crystals with direct gaps over 1.2 eV, it missed the refractive index measured below the gap by 3% on average, while Abbe numbers were about a quarter too high, and absorption near the edge was often only half the measured."}, "notes": ["The onsets share the error of HSE06's gap. In our tests on 150 semiconductors to which it gave 1 to 4 eV, HSE06 missed the measured gap by 0.3 eV on average, and was up to about 1 eV too narrow in ionic ones.", "The remaining notes are on the crystal's structure and ground state.", "The gap in r²SCAN is typically 20 to 30% too narrow, by our tests.", "With spin–orbit coupling a gap in r²SCAN is usually too narrow, so it needn't be nearer the real one than the gap without."], "values": {"refractive_index_at_long_wavelengths": 2.17, "electronic_permittivity": 4.72, "refractive_index_at_589_nm": 2.25, "refractive_index_at_589_nm_by_polarisation": {"across c": 2.22, "along c": 2.33}, "birefringence_at_long_wavelengths": 0.091, "birefringence_at_589_nm": 0.109, "abbe_number": 19, "onset_of_direct_absorption_at_1_per_μm_eV": 3.67, "onset_above_band_gap_eV": 0.71, "onset_of_direct_absorption_at_10_per_μm_eV": 3.94, "direct_absorption_at_589_nm_per_μm": 0, "efficiency_of_an_ideal_solar_cell_0.5_μm_thick_by_direct_absorption_percent": 0.8}, "structure": {"cell": {"a": 4.241, "c": 6.146}, "sites": [["Ac", "1a", 0, 0, 0], ["Ac", "1b", "1/3", "2/3", 0.4825], ["O", "1a", 0, 0, 0.4168], ["N", "1b", "1/3", "2/3", 0.0893], ["F", "1c", "2/3", "1/3", 0.7134]], "relaxed_in": "r²SCAN", "starting_structure": "a calculated one from the Alexandria database"}, "ground_state": {"method": "r²SCAN", "program": "dft", "energy_above_hull_meV_per_atom": 16, "magnetic_order": "none"}, "notes_on_the_results": {"notes": ["Every transition is moved up by 0.60 eV, which makes the least direct gap 3.44 eV, as in HSE06. The band gap in HSE06 is 2.96 eV, and without phonons nothing is absorbed between the two.", "The transition across r²SCAN's least direct gap, at Γ, is weak: its Kane energy 2|p|²/m is 0.89 eV, as a mean over polarisations (0.00 across c and 2.7 along c). The first transition at that point whose mean Kane energy is 1 eV or more lies 0.95 eV higher.", "Some polarisation reaches 1 per μm at 3.49 eV, and at 3.71 eV all of them do, a spread of 0.22 eV. By axis, it is first reached at 3.71 eV across c and 3.49 eV along c.", "Up to 10 eV, the mean ε₂, smoothed by 0.1 eV, has peaks of 6.7 at 5.4 eV and 5.9 at 7.7 eV.", "Sunlight (AM1.5G) offers 2.1 mA/cm² above the band gap of 2.96 eV, of which a film 500 nm thick on a mirror, with no reflection at its front, absorbs 0.3 by direct transitions. With only the radiative loss of a perfect absorber with that gap, a film's efficiency would be 0.8%. With so indirect a gap a real film also absorbs with a phonon's help, as silicon does, and could be far more efficient.", "Spin–orbit coupling, which is left out, narrows the band gap by 0.29 eV, but hardly changes the least direct one."]}, "run_times": {"this_property": ["HSE06 single point with band energies (5 atoms, 108 k-points, bands at 2 k-points): 19 s on 16 vCPUs (AMD EPYC).", "r²SCAN single point with independent-particle optics, 2 runs (5 atoms, 240 k-points): 23 s (1 k-point for the optics, 34 empty bands) and 18 min (44 empty bands, k·p interpolation between the k-points) on 4 vCPUs (Intel Xeon).", "Together these used 80 vCPU-minutes."]}}